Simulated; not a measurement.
{"formula": "Ca2HgTe4O10Cl2", "space_group": "P-1", "property": "Bader charges", "method": {"name": "r²SCAN, with Bader's analysis of the density", "program": "our DFT code", "known_error": "In our tests on over 100 crystals, our DFT code's and VASP's mean charges of an element differed by 0.01 e in the median, and by about 0.3 e at most, in perchlorates, where our DFT code's match a calculation with all the electrons."}, "notes": ["Sites are numbered by element in the order of the structure's list, and are given only where an element's atoms differ by 0.05 e or more.", "A Bader charge is not an oxidation state: in a salt it's usually smaller, and in an alloy it also counts how the atoms share the space.", "Our own script averages the atoms' charges, and gives any maximum of the density on a bond between two like atoms of a non-metal or metalloid to those atoms.", "The values leave out spin–orbit coupling.", "The remaining notes are on the crystal's structure and ground state.", "The gap in r²SCAN is typically 20 to 30% too narrow, by our tests."], "caution": "The crystal's structure or ground state is in some doubt; see the notes after the results.", "structure": {"cell": {"a": 5.506, "b": 7.239, "c": 9.581, "alpha": 67.86, "beta": 78.34, "gamma": 77.72}, "sites": [["Ca", "2i", 0.1682, 0.0926, 0.6004], ["Hg", "1a", 0, 0, 0], ["Te", "2i", 0.3807, 0.5778, 0.6354], ["Te", "2i", 0.3969, 0.1958, 0.1464], ["Cl", "2i", 0.1103, 0.6184, 0.1833], ["O", "2i", 0.0987, 0.093, 0.1979], ["O", "2i", 0.1685, 0.7971, 0.5308], ["O", "2i", 0.3313, 0.3988, 0.5233], ["O", "2i", 0.3709, 0.0391, 0.8373], ["O", "2i", 0.4515, 0.1824, 0.3428]], "relaxed_in": "r²SCAN", "starting_structure": "a calculated one from the Open Quantum Materials Database"}, "values": {"mean_charges_e": {"Ca": 1.66, "Hg": 1.06, "Te": 2.33, "Cl": -0.68, "O": -1.24}, "charges_of_unlike_sites_e": {"Te1": 2.37, "Te2": 2.29, "O1": -1.21, "O2": -1.27, "O3": -1.24, "O4": -1.19, "O5": -1.27}, "mean_basin_volumes_Å3": {"Ca": 12.1, "Hg": 18.5, "Te": 20.7, "Cl": 30.9, "O": 15.5}}, "ground_state": {"method": "r²SCAN", "program": "our DFT code", "energy_above_hull_meV_per_atom": 26, "magnetic_order": "none"}, "notes_on_the_results": {"notes": ["The remaining notes are on the crystal's structure and ground state.", "The crystal's relaxation moved far from the starting structure."]}, "run_times": {"this_property": ["Our DFT code, r²SCAN single point with Bader charges (19 atoms, 120 k-points): 40 s on 16 vCPUs (Intel Xeon)."]}}